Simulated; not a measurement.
{"step": "AlF3* → AlF2* + F*", "face": "γ-TiAl(110)", "about": "Part of a network of reactions for the thermal atomic layer deposition of TiAl on itself. The slab was cut from the crystal at rev-vdW-DF2's lattice (a = 2.808, c = 4.064 Å), and is 8.4 Å thick, with its lowest 57% of atoms held and Al outermost. Its indices are those of the usual four-atom cell, whose a is √2 times that one. In rev-vdW-DF2 it had the lowest surface energy, by only 1 to 3%, of 8 endings of 5 low-index faces that aren't polar, each in its smallest cell, at chemical potentials midway between those of the film's equilibria with its two neighbouring solids. In rev-vdW-DF2's tests of this slab with Cl, CO and an adatom, a finer k-mesh than the energies' moved an energy of adsorption by up to 0.02 eV (1.3%), a wider cell (where the site was the same) by 0.02 eV (1.4%), and more held layers by 0.09 eV (6.0%), where the percentages are of those energies' mean size. The film is taken to be this form of the crystal, though it may grow in another, or be amorphous. The clean slab has no moment in rev-vdW-DF2, but r²SCAN+rVV10 has a magnetic state that is 5 meV an atom lower, which isn't used.", "method": "Plane-wave PAW DFT in our DFT code. rev-vdW-DF2 made the structures and vibrations, from starts that learned potentials proposed, and r²SCAN+rVV10, optB88-vdW and RPBE are single points on those structures. optB88-vdW is close kin to rev-vdW-DF2, so their agreement shows little, and RPBE has no dispersion, so it binds large fragments too weakly. A star marks what is adsorbed. Each fragment is alone in its cell on a clean face, where a film that grows is crowded and rough. Energies are electronic, with no zero-point energy unless they say so. The slab is Al48Ti36, with its lowest 48 atoms held, in a cell of 1.37 nm² by 25 Å, with a dipole correction. Its k-mesh is 2×2 shifted for structures and 3×3 for energies, which are extrapolated from a Gaussian smearing of 0.2 eV. Each energy had a search for lower electronic states. rev-vdW-DF2's also tested for a magnet, and the other methods have spin only where it found one. Wavenumbers are with the slab held still, so by the reduced mass the stretch of a bond to one of its atoms is too low, by up to about half where that atom is much the lighter. Reactants and products are each at their lowest found, and apart, from runs that aren't among those timed here. Free molecules and solids were relaxed in rev-vdW-DF2 too, in cells and meshes of their own, and each method has one cutoff for them and the slab. Atoms count as bonded within 1.22 times the sum of their covalent radii plus 0.1 Å, and hollows of different stacking aren't told apart.", "search": "The learned potential PET-MAD began 18 scans and 40 guesses with the bonds half made, and refined the lowest, which it also tried at 24 other places. Another learned potential climbed from 32 copies of the lowest tops. DFT tried 4 of the lowest paths, and a lower one may exist. Moves between sites and conformers are taken to be faster than the step. One calculator jumped between all these structures, which is the likely cause of any warning on its trajectory's energy.", "known_errors": ["Against 15 barriers of small molecules on Ru, Rh, Ir and NiAl, derived from measurements (three are those of functionals that match molecular beams, one of them RPBE), the mean absolute error was 0.41 eV (46% of the mean size) in rev-vdW-DF2, 0.50 (55%) in r²SCAN+rVV10, 0.35 (39%) in optB88-vdW and 0.16 (18%) in RPBE. On average rev-vdW-DF2 put the 7 from the gas 0.56 eV (77%) too low, the 5 splittings on the surface 0.29 eV (31%) too low and the 3 recombinations 0.28 eV (22%) too high. In rev-vdW-DF2, 29 differences between them of over 0.2 eV (0.87 on average) were 58% off, and 86% had the right sign. So rev-vdW-DF2 missed our pass mark (0.2 eV and 25%, with differences under 50% off and 85% right in sign). RPBE met it. Trends between faces are barely tested. No measured case had a halogen, a precursor or a large ligand, or was on Mo or a silicide.", "In all 26 whole reactions that were checked against tabulated enthalpies (of metal halides, carbonyls and RuO₄), all four methods put the way from the gaseous precursor to the film too far uphill, by a mean 1.6 to 1.9 eV a molecule (47% to 57% of the mean size). Their spread doesn't show this error, and how it's shared among the steps is unknown.", "A random 162 steps were searched again on PET-MAD alone, about three times as hard and from another seed. In rev-vdW-DF2 its top was over 0.1 eV lower (about 14% of a typical barrier) in 24, and that much higher in 11. Only 10 of the lower ones were converged saddles that lead to the products, and those were at most 0.5 eV lower.", "As a test of the program alone, VASP made r²SCAN+rVV10 single points on the same structures for 1099 steps of smaller fragments without spin. Its barriers differed from our DFT code's by a mean 0.004 eV (0.6% of their mean size), and by at most 0.03."], "outcome": "The top is a saddle that was converged on DFT's forces, with a negative curvature along its mode. DFT relaxations from its two sides gave the structures before and after it. Those could stop at 0.05 eV/Å, so either may be a shelf and no true minimum.", "top_above_the_reactants_eV": {"rev-vdW-DF2": 0.71, "r²SCAN+rVV10": 0.84, "optB88-vdW": 0.72, "RPBE": 0.68, "range": "0.16 eV, 22% of their mean size (0.13 eV without RPBE)"}, "top_above_the_free_molecule_eV": {"rev-vdW-DF2": -1.47, "r²SCAN+rVV10": -1.64, "optB88-vdW": -1.49, "RPBE": -0.97, "range": "0.67 eV, 48% of their mean size (0.17 eV without RPBE)", "signs": "agree"}, "reaction_energy_eV": {"rev-vdW-DF2": 0.5, "r²SCAN+rVV10": 0.6, "optB88-vdW": 0.52, "RPBE": 0.53, "range": "0.10 eV, 19% of their mean size (0.10 eV without RPBE)", "signs": "agree"}, "rates": {"about": "By transition-state theory, at kT/h over the highest in free energy of the top and the two sides, with no tunnelling, diffusion or count of equivalent paths. Where two fragments meet, a constant is per site, and is to be multiplied by both coverages. The adsorbate's atoms vibrate harmonically on a rigid slab, with imaginary modes and those under 50 cm⁻¹ raised to that, which understates the entropy of what is loosely bound.", "°C": [200, 300, 400], "forward": {"rev-vdW-DF2_zero_point_change_to_the_top_eV": -0.03, "rev-vdW-DF2_prefactor_over_the_top_at_300_°C_per_s": "1.2e+13", "log10_rate_constant_per_s": {"rev-vdW-DF2": [5.8, 7.1, 8.0], "r²SCAN+rVV10": [4.4, 5.9, 7.0], "optB88-vdW": [5.6, 6.9, 7.9], "RPBE": [6.0, 7.3, 8.2], "range": [1.6, 1.4, 1.2], "range_without_RPBE": [1.4, 1.2, 1.0]}}, "backward": {"rev-vdW-DF2_zero_point_change_to_the_top_eV": -0.01, "rev-vdW-DF2_prefactor_over_the_top_at_300_°C_per_s": "4.5e+12", "log10_rate_constant_per_s": {"rev-vdW-DF2": [10.5, 10.9, 11.1], "r²SCAN+rVV10": [10.1, 10.6, 10.9], "optB88-vdW": [10.6, 10.9, 11.2], "RPBE": [11.1, 11.4, 11.6], "range": [1.0, 0.8, 0.7], "range_without_RPBE": [0.5, 0.3, 0.3]}}, "from_the_gas": {"about": "Of an ideal gas that is trapped at every collision, and then either leaves or takes this step, on 15 sites a nm².", "collisions_per_site_and_s_at_10_Pa": [8800.0, 8000.0, 7400.0], "log10_chance_per_collision": {"rev-vdW-DF2": [0.0, 0.0, 0.0], "r²SCAN+rVV10": [0.0, 0.0, 0.0], "optB88-vdW": [0.0, 0.0, 0.0], "RPBE": [0.0, 0.0, 0.0], "range": [0.0, 0.0, 0.0], "range_without_RPBE": [0.0, 0.0, 0.0]}}}, "in_rev-vdW-DF2": {"apart": {"AlF3*": "Al to 4 Al and 1 Ti; F to 1 Al (×2)", "AlF2*": "Al to 4 Al and 1 Ti; F to 1 Al", "F*": "F to 2 Al"}, "along_the_path": {"before": {"eV_against_the_top_on_the_structures_mesh": -0.69, "parting_Al1–F3_Å": 1.83, "bonded": "Al to 4 Al and 1 Ti; F to 1 Al (×2)"}, "top": {"eV_against_the_top_on_the_structures_mesh": 0.0, "parting_Al1–F3_Å": 3.05, "bonded": "Al to 4 Al and 1 Ti; F to 1 Al (×2)"}, "after": {"eV_against_the_top_on_the_structures_mesh": -0.18, "parting_Al1–F3_Å": 3.52, "bonded": "Al to 4 Al and 1 Ti; F to 2 Al; F to 1 Al"}}, "at_the_top": {"bonds_to_the_slab_Å": {"Al1–Ti(s)": [2.62], "Al1–Al(s)": [2.73, 2.87, 2.88, 3.03], "F3–Al(s)": [1.75], "F4–Al(s)": [1.9]}, "own_bonds_Å": {"Al1–F2": 1.67, "Al1–F4": 1.84}, "bader_charge_e": -1.61, "bader_charges_e": {"Al1": 1.17, "F2": -0.88, "F3": -0.93, "F4": -0.97}, "work_function_eV": {"clean": 4.29, "with_it": 4.93}, "d_band_centre_of_the_bonded_atoms_when_clean_eV": 1.13, "largest_move_of_a_slab_atom_Å": 0.18, "wavenumbers_cm-1": "121i 71 92 95 118 160 200 215 331 473 484 786", "structure_Å": "Al1 0.00 0.00 1.36; F2 -0.58 0.63 2.79; F3 -2.11 -2.18 1.61; F4 1.38 -1.09 1.89; Ti(s) -0.13 0.11 -1.26; Al(s) -2.27 -1.27 0.12; Al(s) 2.04 -1.34 0.13; Al(s) -2.23 1.52 -0.01; Al(s) 1.98 1.53 -0.05"}}, "notes": ["No barrier was sought between the gas and its adsorbed state."], "run_times": ["a search for a fragment's poses with the learned potential PET-MAD (88 atoms): 547 s on 16 vCPUs (AMD EPYC).", "a search for a step's saddles with the learned potential PET-MAD (88 atoms): 603 s on 16 vCPUs (AMD EPYC).", "rev-vdW-DF2 search for a saddle and its ends in our DFT code, with the learned potential PET-MAD choosing the steps, 2 runs (88 atoms): 349 to 666 s each on 16 vCPUs (AMD EPYC).", "rev-vdW-DF2 relaxation of a slab in our DFT code (84 atoms): 24 s on 16 vCPUs (AMD EPYC).", "rev-vdW-DF2 single point on a slab in our DFT code, with a search for lower electronic states, 3 runs (84 to 88 atoms): 22 to 291 s each on 16 vCPUs (AMD EPYC).", "r²SCAN+rVV10 single point on a slab in our DFT code, with a search for lower electronic states, 2 runs (84 to 88 atoms): 85 to 198 s each on 16 vCPUs (AMD EPYC).", "optB88-vdW single point on a slab in our DFT code, with a search for lower electronic states, 2 runs (84 to 88 atoms): 35 to 52 s each on 16 vCPUs (AMD EPYC).", "RPBE single point on a slab in our DFT code, with a search for lower electronic states, 2 runs (84 to 88 atoms): 26 to 54 s each on 16 vCPUs (AMD EPYC).", "searches for saddles and their ends with a learned potential, and not DFT (88 atoms): 20 s on one shared H100.", "rev-vdW-DF2 force constants of an adsorbate by finite differences in our DFT code (88 atoms): 398 s on 16 vCPUs (AMD EPYC)."]}